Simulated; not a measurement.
{"material": "amorphous Si₇₀C₁₃H₁₂N₅ at 2.350 g/cm³", "nominal_atomic_percent": {"C": 13.0, "H": 12.0, "N": 5.0, "Si": 70.0}, "how_its_cells_were_made": "Learned potentials (NEPs) cooled 6 melts of about 108 atoms (starting temperature 2800 to 3200 K) at 6.1 to 110 K/ps, at the stated density. Of several coolings of each, the amorphous one of lowest energy was annealed by the learned potential PET-MAD. The amorphous ones were 1 from NEP89 and 5 from the NEP fitted to PBEsol. VASP, in r²SCAN+rVV10 without spin, then relaxed each glass's atoms at 0 K. Springs hindered gas molecules from forming while it was hot. The density is an input. So fast a quench leaves far more dangling bonds than a real film has, and the composition may really crystallise or unmix.", "cell": "Number 6 of 6. One cell's values scatter about the glass's.", "atoms_in_the_cell": {"C": 14, "H": 13, "N": 5, "Si": 75}, "structure": {"method": "A learned potential's quench, last relaxed in r²SCAN+rVV10 by our DFT code.", "cubic_cell_side_angstrom": 11.855, "positions_angstrom": {"C": [[4.37, 11.29, 8.81], [9.14, 8.31, 7.86], [11.15, 10.19, 8.73], [9.2, 11.21, 1.27], [0.17, 1.03, 0.82], [11.58, 9.92, 11.5], [10.48, 5.75, 6.7], [2.14, 9.08, 9.54], [11.6, 7.17, 9.41], [8.55, 11.47, 7.81], [11.17, 1.19, 7.82], [0.1, 8.34, 6.61], [1.6, 11.1, 7.06], [1.37, 0.18, 9.9]], "H": [[4.19, 10.63, 1.61], [2.1, 11.0, 0.57], [4.32, 6.02, 0.33], [11.4, 9.16, 2.36], [10.71, 6.0, 1.89], [7.88, 7.18, 5.65], [5.79, 2.8, 3.81], [7.73, 9.6, 5.91], [9.32, 1.34, 5.72], [9.27, 6.19, 4.18], [3.97, 10.04, 11.35], [4.91, 3.59, 10.51], [2.0, 6.45, 0.55]], "N": [[10.71, 10.93, 5.91], [8.68, 9.92, 10.34], [10.19, 0.37, 10.5], [11.5, 11.42, 3.24], [9.91, 1.82, 2.72]], "Si": [[2.4, 10.96, 5.32], [3.77, 2.38, 0.93], [0.21, 9.01, 9.86], [2.47, 10.84, 8.84], [5.32, 5.7, 5.87], [1.16, 6.16, 8.69], [11.81, 4.29, 3.85], [8.81, 9.94, 2.74], [2.13, 7.85, 1.05], [6.26, 3.92, 9.87], [11.4, 0.07, 9.28], [10.69, 7.43, 7.66], [8.83, 5.09, 7.44], [0.8, 4.38, 11.69], [5.8, 1.31, 0.19], [7.45, 2.96, 11.62], [1.65, 1.68, 1.83], [5.1, 9.56, 2.13], [11.78, 8.66, 1.02], [9.31, 9.9, 8.68], [10.34, 3.43, 2.11], [4.07, 0.71, 5.56], [0.93, 2.34, 5.01], [2.95, 7.71, 8.45], [2.3, 8.72, 4.58], [1.12, 0.37, 3.76], [9.3, 1.95, 10.53], [7.68, 0.91, 8.93], [3.66, 7.88, 2.9], [7.21, 10.7, 6.77], [6.68, 10.74, 3.3], [3.22, 2.8, 4.89], [9.87, 0.39, 6.73], [5.39, 6.01, 9.32], [11.76, 8.25, 4.72], [3.23, 8.79, 11.07], [10.26, 6.89, 0.77], [3.72, 3.92, 2.81], [7.02, 4.02, 6.33], [9.81, 10.75, 11.4], [1.0, 1.08, 7.01], [8.28, 7.84, 1.69], [6.93, 9.82, 10.42], [6.22, 2.52, 8.01], [4.91, 5.91, 3.47], [10.65, 0.43, 2.0], [11.22, 2.59, 0.07], [7.44, 0.24, 1.57], [3.5, 4.47, 6.6], [1.49, 4.1, 2.11], [2.8, 3.52, 10.79], [4.21, 1.13, 7.87], [5.66, 9.81, 8.29], [5.57, 7.48, 7.54], [10.94, 5.83, 10.62], [8.13, 4.18, 1.65], [8.2, 2.08, 2.77], [10.66, 10.29, 4.28], [7.1, 6.03, 2.59], [6.39, 8.51, 0.44], [0.2, 4.74, 7.07], [11.83, 10.12, 7.02], [7.87, 7.27, 7.18], [2.01, 1.87, 9.25], [4.86, 7.09, 11.27], [6.27, 0.22, 5.17], [6.96, 2.38, 4.66], [3.31, 5.03, 8.99], [0.91, 11.48, 11.66], [9.77, 4.06, 9.43], [10.63, 6.1, 4.82], [11.63, 2.91, 8.46], [5.77, 11.81, 10.12], [1.73, 5.41, 5.48], [1.77, 7.53, 6.49]]}}, "density": {"method": "It's an input.", "g_per_cm3": 2.35}, "pressure": {"method": "The static pressure at that density, in r²SCAN+rVV10 by our DFT code.", "known_error": "It was within 1.5 GPa of VASP's in 19 films. It depends on the quench, and isn't a prediction of a deposited film's stress.", "gpa": -0.7}, "thermal_conductivity": {"method": "Calculated by the harmonic theory of Allen and Feldman, in r²SCAN+rVV10 without spin, by our plane-wave PAW DFT code. That relaxed the cell's atoms again at its volume, to 0.003 eV/Å, and found its force constants by perturbation theory, at 500 eV and the k-point (¼, ¼, ¼). They were interpolated to 4×4×4 wavevectors. The long-ranged forces of the Born charges are left out in this cell, where the filled and empty levels at that k-point, which may be a defect's, lie within 0.5 eV, and the levels there are smeared by 0.05 eV. A mode's diffusivity sums its couplings to the others by the heat flux, and we gave that sum's delta function a Gaussian's standard deviation of 1.3 meV, which is four spacings of the lower half of the modes. The modes have Bose–Einstein statistics, and the structure is frozen at every temperature. Anharmonicity, the long free paths of sound waves, any electrons' heat and a film's interfaces are left out.", "known_error": "It failed its check, and can read far too low. For 17 films of silicon nitride, silicon and carbon at room temperature, it gave a median 0.7 of the measured value, and 0.4 to 1.0 for eight in ten. It told them apart no better than one constant does. Hydrogenated silicon came out at a third of the measured value, and a bulk diamond-like carbon at under a tenth. Three carbon films read 0.8 to 1.5 at room temperature, and 0.4 to 0.9 at 100 K.", "cautions": ["Some of these results are doubtful; see the notes after them."], "at_300_k_w_per_m_k": 0.677, "along_x_y_and_z_at_300_k_w_per_m_k": [0.666, 0.711, 0.654], "by_temperature_w_per_m_k": {"100 K": 0.368, "150 K": 0.506, "200 K": 0.591, "250 K": 0.643, "300 K": 0.677, "400 K": 0.716, "500 K": 0.737, "600 K": 0.748}, "notes_on_the_results": {"cautions": ["In this cell, halving or doubling the Gaussian changes the value at 100 K by 12%."]}}, "run_times": ["r²SCAN+rVV10 relaxation, perturbation theory and Allen–Feldman sums in our DFT code (107 atoms): 623 s on 16 vCPUs (AMD EPYC)."]}